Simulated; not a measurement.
{"formula": "NaBrO3", "space_group": "P2_13", "property": "Pockels effect", "method": {"name": "r²SCAN perturbation theory for χ⁽²⁾, the Raman tensors, the Born charges and the vibrations at Γ, in a clamped cell at 0 K and at low optical frequency", "program": "The DFT code, with our own scripts for combining those by Veithen, Gonze and Ghosez's formula", "known_error": "In our tests on ten bulk crystals with gaps over 1.5 eV in r²SCAN, a main entry was typically 16% from the measured one and 0.6 to 1.3 times it, but three or four times off against films of AlN and GaN, and other entries were rougher."}, "notes": ["r is in Voigt's notation, with x, y and z along a, b and c. Symmetry gives the entries that aren't listed, and all change sign in the inverted crystal.", "Each largest value is over all polarisations of the light and directions of the field. The field's sense, which isn't given, is the one that makes r positive, and its parts' signs follow that.", "A field E changes the refractive index n by −n³rE/2.", "A direction in square brackets is a lattice vector's.", "The remaining notes are on the crystal's structure and ground state.", "The gap in r²SCAN is typically 20 to 30% too narrow, by our tests."], "structure": {"cell": {"a": 6.671}, "sites": [["Na", "4a", 0.0774, 0.0774, 0.0774], ["Br", "4a", 0.4039, 0.4039, 0.4039], ["O", "12b", 0.0058, 0.2147, 0.4017]], "relaxed_in": "r²SCAN", "starting_structure": "a measured one from the Crystallography Open Database"}, "values": {"largest_r_pm_per_V": 1.35, "largest_n3r_pm_per_V": 5.88, "largest_n3r_over_the_permittivity_along_the_field_pm_per_V": 1.01, "of_the_largest_r": {"light_polarised": "along [111]", "field": "along [111]", "electrons_part_pm_per_V": 0.28, "ions_part_pm_per_V": 1.07, "clamped_permittivity_along_the_field": 5.81, "vibrations_that_give_most": [{"frequency_cm-1": 80, "part_pm_per_V": 1.44, "kinetic_energy": "45% on Br, 34% on O and 21% on Na"}, {"frequency_cm-1": 138, "part_pm_per_V": -1.39, "kinetic_energy": "65% on O and 31% on Na"}, {"frequency_cm-1": 789, "part_pm_per_V": 1.08, "kinetic_energy": "82% on O and 18% on Br"}]}, "r_pm_per_V": {"r41": -1.17}, "electrons_parts_pm_per_V": {"r41": -0.24}, "ions_parts_pm_per_V": {"r41": -0.93}, "refractive_index": 1.634}, "measured": ["The measured refractive index is 1.611, on a powder (Swanson et al., NBS Circular 539, 1955).", "An index that is measured with visible or near-infrared light lies above its long-wavelength limit, and the more so the nearer the light is to the gap.", "Measured: refractive index 1.6168 (cubic, at 589 nm).", "Measured: refractive index 1.661 (cubic, at 347.15 nm).", "Measured: refractive index 1.617 (single crystal, at 589 nm, 298 K)."], "ground_state": {"method": "r²SCAN", "program": "dft", "energy_above_hull_meV_per_atom": 127, "magnetic_order": "none"}, "notes_on_the_results": {"notes": ["The electrons' response keeps r²SCAN's own gap, which is about 5.2 eV on its k-mesh, though a mesh can miss the band edges. The cell is clamped, as above its acoustic resonances, so the part that a piezoelectric strain adds is left out.", "An assumed error of 0.06 eV/Å² in the force constants could change the largest r by about 0.23 pm/V.", "The product n³r is largest for about the same light and field as r.", "The ratio of n³r to the clamped permittivity along the field is largest for about the same light and field as r."]}, "run_times": {"this_property": ["r²SCAN DFPT Raman tensors and χ⁽²⁾ with their ground state (20 atoms, 3×3×3 k-mesh, further k-points of its own for the field's response): 46 s on 16 vCPUs (Intel Xeon).", "r²SCAN DFPT Γ-point phonons, permittivity and Born charges with their ground state (20 atoms, 32 k-points, further k-points of its own for the field's response): 18 s on 16 vCPUs (AMD EPYC).", "Together these used 17 vCPU-minutes."]}}